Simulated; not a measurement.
{"formula": "Ti4SnO10", "space_group": "P-1", "property": "Bader charges", "method": {"name": "r²SCAN, with Bader's analysis of the density", "program": "our DFT code", "known_error": "In our tests on over 100 crystals, our DFT code's and VASP's mean charges of an element differed by 0.01 e in the median, and by about 0.3 e at most, in perchlorates, where our DFT code's match a calculation with all the electrons."}, "notes": ["Sites are numbered by element in the order of the structure's list, and are given only where an element's atoms differ by 0.05 e or more.", "A Bader charge is not an oxidation state: in a salt it's usually smaller, and in an alloy it also counts how the atoms share the space.", "Our own script averages the atoms' charges, and gives any maximum of the density on a bond between two like atoms of a non-metal or metalloid to those atoms.", "The values leave out spin–orbit coupling.", "The remaining notes are on the crystal's structure and ground state.", "The gap in r²SCAN is typically 20 to 30% too narrow, by our tests."], "structure": {"cell": {"a": 4.641, "b": 5.525, "c": 12.885, "alpha": 101.91, "beta": 90.05, "gamma": 90.03}, "sites": [["Ti", "1a", 0, 0, 0], ["Ti", "1e", 0.5, 0.5, 0], ["Ti", "2i", 0.0006, 0.5774, 0.4009], ["Ti", "2i", 0.4835, 0.9136, 0.5986], ["Ti", "2i", 0.4972, 0.2968, 0.1996], ["Sn", "2i", 0.0023, 0.7988, 0.2011], ["O", "2i", 0.1949, 0.3458, 0.4625], ["O", "2i", 0.1959, 0.1449, 0.6542], ["O", "2i", 0.2004, 0.5324, 0.265], ["O", "2i", 0.1998, 0.7443, 0.0555], ["O", "2i", 0.1988, 0.9362, 0.8642], ["O", "2i", 0.3018, 0.2481, 0.0624], ["O", "2i", 0.2985, 0.6488, 0.6614], ["O", "2i", 0.3084, 0.8442, 0.4604], ["O", "2i", 0.3179, 0.0449, 0.2625], ["O", "2i", 0.3171, 0.4443, 0.8607]], "relaxed_in": "r²SCAN", "starting_structure": "a calculated one from the Materials Project"}, "values": {"mean_charges_e": {"Ti": 2.38, "Sn": 2.63, "O": -1.22}, "charges_of_unlike_sites_e": {"O1": -1.18, "O2": -1.23, "O3": -1.24, "O4": -1.24, "O5": -1.24, "O6": -1.2, "O7": -1.2, "O8": -1.18, "O9": -1.24, "O10": -1.23}, "mean_basin_volumes_Å3": {"Ti": 6.9, "Sn": 9.6, "O": 12.4}}, "ground_state": {"method": "r²SCAN", "program": "our DFT code", "energy_above_hull_meV_per_atom": 30, "magnetic_order": "none"}, "run_times": {"this_property": ["Our DFT code, r²SCAN single point with Bader charges (30 atoms, 140 k-points): 27 s on 16 vCPUs (AMD EPYC)."]}}